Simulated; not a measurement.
{"formula": "SrNbIr", "space_group": "P4/nmm", "property": "orbital make-up of the electronic states", "method": {"name": "r²SCAN, with Löwdin's projections of the states", "program": "our DFT code", "known_error": "In our tests on 61 crystals, our DFT code and VASP agreed within 0.05 eV on a centre and 1 point on a share nine times in ten, but another choice of orbitals often changes a share by 10 to 60% of itself, and typically moves a centre by 0.1 eV, or by 0.3 for an early metal's d and 0.7 for a metal's p."}, "notes": ["Our DFT code projects the states on free atoms' orbitals, made orthogonal by Löwdin's method, and our own script averages over energy, so counts and shares are approximate.", "A shell's centre is the mean energy of the middle 80% of its filled states, over all its element's atoms, and its marks are the means around their 10% and 90% points. Its count includes its share of the bonds, so a formally empty shell has one too.", "Energies are from the Fermi level, and states are counted down to −12 eV, or −17 for Nb 4d. A shell may have gaps between its marks, so its centre is a mean and needn't be a level. Weight in a distant band can pull a mark far out, and the centre too.", "Densities of states are of both spins, and are converged to about 5%, except beside narrow peaks and in dips. Those at the Fermi level are averaged over about 0.1 eV, so beside a steep edge they take in its tail.", "The rest of the states lies in shells that aren't named, such as most elements' outer s, or in no orbital, as between the atoms. Most metals' empty p shells aren't projected on, so their neighbours' counts and shares take in part of that weight.", "The empty d shell of Sr is projected on for the shares, and not for the counts.", "The d shell of Sr is wide enough to take in part of the neighbours' states, so its weight at the Fermi level can be too high.", "These states are calculated without spin–orbit coupling, which would split Ir 5d."], "structure": {"origin_choice": 2, "cell": {"a": 4.561, "c": 7.346}, "sites": [["Sr", "2c", 0.25, 0.25, 0.3548], ["Nb", "2a", 0.75, 0.25, 0], ["Ir", "2c", 0.25, 0.25, 0.8379]], "relaxed_in": "r²SCAN", "starting_structure": "a calculated one from the Alexandria database"}, "values": {"filled_shells": {"Nb 4d": {"electrons_per_atom": 4.4, "centre_eV": -2.66, "lower_mark_eV": -4.5, "upper_mark_eV": -0.4}, "Ir 5d": {"electrons_per_atom": 8.0, "centre_eV": -3.24, "lower_mark_eV": -4.2, "upper_mark_eV": -2.0}}, "states_at_the_fermi_level_per_eV_per_atom": 0.7, "mean_states_per_eV_per_atom_in_ranges_from_the_fermi_level": {"−1.5 to 0 eV": 0.67, "−0.3 to 0 eV": 0.81, "0 to 0.3 eV": 0.7, "0 to 1.5 eV": 0.7}, "shares_at_the_fermi_level_percent": {"Nb 4d": 43, "Sr 4d": 25, "Ir 5d": 12, "the rest": 20}, "states_at_the_fermi_level_per_eV_per_atom_of_its_element": {"Sr 4d": 0.52, "Nb 4d": 0.89, "Ir 5d": 0.26}}, "ground_state": {"method": "r²SCAN", "program": "our DFT code", "energy_above_hull_meV_per_atom": 14, "magnetic_order": "none"}, "notes_on_the_results": {"notes": ["Within 1.5 eV of the Fermi level the density of states, per eV and atom and averaged over about 0.1 eV, is highest (1.95) at the upper end of that range. Within 1.5 eV of the Fermi level it is lowest (0.29) at +0.90 eV."]}, "run_times": {"this_property": ["Our DFT code, r²SCAN single point with density of states, 2 runs (6 atoms, 320 k-points, 2,025-point k-mesh for the density of states): 38 to 39 s each on 4 vCPUs (AMD EPYC).", "Of these, the runs added for the analysis of the shells (methods run: r²SCAN) used 2.5 vCPU-minutes.", "Of these, the runs added for the analysis of the Fermi level (methods run: r²SCAN) used 2.6 vCPU-minutes.", "A calculation may also rest on runs that weren't added for it."]}}